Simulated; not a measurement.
{"formula": "Cu2FeGa", "space_group": "P4/mmm", "property": "magnetic ground state among collinear orders", "method": {"name": "r²SCAN", "program": "dft", "known_error": "On metals of V to Ni other than oxides and halides in our tests, it told rightly whether a magnet has a net moment or is an antiferromagnet in 82 of 96, made strong magnets' net moments 14% too large on average, and gave moments to 13 of 22 that have no magnetic order. Its competing phases and elements may have used any of our builds. Put on one zero, their energies agreed within 0.13 meV per atom in nine of ten, but about one magnetic run in fifty ended in another state."}, "notes": ["The moments are spins alone, and a site's is that within a sphere whose radius is about 0.4 of its atom's shortest bond.", "r²SCAN puts the magnetic metals Cr, Fe and Co too low in energy beside many of their compounds, so one that has been made can seem unstable, most of all where that element is among its competing phases.", "Plain r²SCAN's moments in the antiferromagnetic metals that we tested were about right where the measured ones are large, but 1 to 2 μB too high where those are about 2 μB or less. Plain r²SCAN also gives moments, small or large, to many metals that have no magnetic order."], "caution": "Some of these results are doubtful; see the notes after them.", "structure": {"cell": {"a": 3.63, "c": 3.699}, "sites": [["Cu", "2e", 0, 0.5, 0.5], ["Fe", "1a", 0, 0, 0], ["Ga", "1c", 0.5, 0.5, 0]], "relaxed_in": "r²SCAN", "starting_structure": "a calculated one from the Alexandria database"}, "values": {"magnetic_order": "antiferromagnetic", "kind_of_order_is_decided_in_this_method": true, "net_moment_μB_per_formula_unit": 0.0, "site_moments_μB": {"Fe": [2.57, -2.57], "Ga": [0.07, -0.07]}, "list_of_orders": [{"order": "the ground state's order (spins opposed in none of the Fe–Fe pairs at 3.63 Å and all at 3.72 Å)", "energy_meV_per_magnetic_atom": -56}, {"order": "spins opposed in half of the Fe–Fe pairs at 3.63 Å and none at 3.72 Å", "energy_meV_per_magnetic_atom": -22}, {"order": "spins opposed in all of the Fe–Fe pairs at 3.63 Å and none at 3.72 Å", "energy_meV_per_magnetic_atom": -14.8}, {"order": "parallel spins", "energy_meV_per_magnetic_atom": 0}]}, "ground_state": {"method": "r²SCAN", "program": "dft", "energy_above_hull_meV_per_atom": 89}, "notes_on_the_results": {"notes": ["By their coarse meshes of k-points, the list's energies can be several meV off.", "Spins are parallel out to 3.63 Å, and opposed in all of the Fe–Fe pairs at 3.70 Å and in none at 5.13 Å. The spins form alternating (001) layers, 3.7 Å apart.", "This is the lowest state found from seven collinear starts. The list's distances and energies, per Fe, are from rougher runs with fewer k-points, on the structure relaxed from parallel spins. With the two compared states relaxed and with the full k-points, this state lies 55 meV per Fe below parallel spins. The list leaves out further states, from +7.2 up."]}}